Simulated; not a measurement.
{"formula": "ZnWO4", "space_group": "P2/c", "property": "sound speeds, the Debye temperature, and rough estimates of the thermal conductivity", "method": {"name": "Christoffel's equation for sound, starting from the crystal as relaxed in BLYP", "program": "dft", "in_general": "The elastic constants, from strained cells in the ground state's own method, give the speeds and the Debye temperature. Cahill's model gives the conductivity of a glass, and Slack's formula a rough one for the crystal, with no scattering calculated and the anharmonicity guessed from Poisson's ratio. In our test on 51 measured crystals, with r²SCAN's elastic constants, Slack's was typically off by a factor of 2.6, either way. The ground state's own program gives the stresses. Our own scripts fit the elastic constants to them, and apply the published formulas."}, "caution": "Some of these results are doubtful; see the notes after them.", "structure": {"cell": {"a": 4.782, "b": 5.942, "c": 4.994, "beta": 91.32}, "sites": [["Zn", "2e", 0, 0.1895, 0.25], ["W", "2f", 0.5, 0.681, 0.25], ["O", "4g", 0.2461, 0.1315, 0.5936], ["O", "4g", 0.286, 0.3944, 0.0601]], "relaxed_in": "BLYP", "starting_structure": "a measured one from the Crystallography Open Database"}, "values": {"longitudinal_sound_speed_of_a_polycrystal_in_km/s": null, "shear_sound_speed_of_a_polycrystal_in_km/s": null, "Debye_mean_of_the_sound_speeds_in_km/s": null, "highest_sound_speed_in_any_direction_in_km/s": null, "lowest_sound_speed_in_any_direction_in_km/s": null, "acoustic_impedance_of_a_polycrystal_in_MRayl": null, "Debye_temperature_from_the_elastic_constants_in_K": null, "least_lattice_thermal_conductivity_at_300_K_by_Cahill's_model_in_W/(m_K)": null, "lattice_thermal_conductivity_at_300_K_by_Slack's_formula_in_W/(m_K)": null}, "notes_on_the_results": {"notes": ["Sound, from the elastic constants by the DFT code's BLYP: there are no speeds to give.", "Elastic constants in GPa (atoms relaxed under strains of about 1%, x along a and y in the plane of a and b): C₁₁ = 188, C₁₂ = 54.3, C₁₃ = 98.2, C₂₂ = 115, C₂₃ = 94.9, C₃₃ = 255, C₄₄ = 40.8, C₅₅ = 54.4, C₆₆ = 1.7, C₁₅ = 22.3, C₂₅ = 30.1, C₃₅ = 2.4, C₄₆ = 8.9.", "No moduli are given, since a strain in the proportions ε₄ = −0.2, ε₆ = 1 costs too little to tell whether the crystal is mechanically stable."]}, "run_times": {"this_calculation": ["BLYP relaxation in a fixed cell for the elastic constants, 7 runs (12 atoms, 144 k-points): from 3 s (1 step) to 30 s (9 steps) on 16 vCPUs, summing to 2.4 min.", "BLYP relaxation in a fixed cell for the elastic constants, 2 runs (12 atoms, 144 k-points): 29 s (6 steps) and 30 s (7 steps) on 4 vCPUs (AMD EPYC).", "Together these used 43 vCPU-minutes."]}}